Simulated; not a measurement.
{"step": "SiH2Br* → SiH2* + Br*", "face": "Mo(321)", "about": "Part of a network of reactions for the thermal atomic layer deposition of Mo on itself. The slab was cut from the crystal at rev-vdW-DF2's lattice (a = 3.149 Å), and is 8.2 Å thick, with its lowest 45% of atoms held. It has narrow (110) terraces, between close-packed steps. In rev-vdW-DF2's tests of this slab with Cl, CO and an adatom, a finer k-mesh than the energies' moved an energy of adsorption by up to 0.02 eV (0.9%), a wider cell (where the site was the same) by 0.010 eV (0.5%), and more held layers by 0.007 eV (0.4%), where the percentages are of those energies' mean size.", "method": "Plane-wave PAW DFT in our DFT code. rev-vdW-DF2 made the structures and vibrations, from starts that learned potentials proposed, and r²SCAN+rVV10, optB88-vdW and RPBE are single points on those structures. optB88-vdW is close kin to rev-vdW-DF2, so their agreement shows little, and RPBE has no dispersion, so it binds large fragments too weakly. A star marks what is adsorbed. Each fragment is alone in its cell on a clean face, where a film that grows is crowded and rough. Energies are electronic, with no zero-point energy unless they say so. The slab is Mo66, with its lowest 30 atoms held, in a cell of 1.11 nm² by 22.5 Å, with a dipole correction. Its k-mesh is 2×2 shifted for structures and 3×3 for energies, which are extrapolated from a Gaussian smearing of 0.2 eV. Each energy had a search for lower electronic states. rev-vdW-DF2's also tested for a magnet, and the other methods have spin only where it found one. Wavenumbers are with the slab held still, so by the reduced mass the stretch of a bond to one of its atoms is too low, by up to about half where that atom is much the lighter. Reactants and products are each at their lowest found, and apart, from runs that aren't among those timed here. Atoms count as bonded within 1.22 times the sum of their covalent radii plus 0.1 Å, and hollows of different stacking aren't told apart.", "search": "The learned potential PET-MAD began 18 scans and 40 guesses with the bonds half made, and refined the lowest, which it also tried at 24 other places. Another learned potential climbed from 32 copies of the lowest tops. DFT tried 2 of the lowest paths, and a lower one may exist. Moves between sites and conformers are taken to be faster than the step. One calculator jumped between all these structures, which is the likely cause of any warning on its trajectory's energy.", "known_errors": ["Against 15 barriers of small molecules on Ru, Rh, Ir and NiAl, derived from measurements (three are those of functionals that match molecular beams, one of them RPBE), the mean absolute error was 0.41 eV (46% of the mean size) in rev-vdW-DF2, 0.50 (55%) in r²SCAN+rVV10, 0.35 (39%) in optB88-vdW and 0.16 (18%) in RPBE. On average rev-vdW-DF2 put the 7 from the gas 0.56 eV (77%) too low, the 5 splittings on the surface 0.29 eV (31%) too low and the 3 recombinations 0.28 eV (22%) too high. In rev-vdW-DF2, 29 differences between them of over 0.2 eV (0.87 on average) were 58% off, and 86% had the right sign. So rev-vdW-DF2 missed our pass mark (0.2 eV and 25%, with differences under 50% off and 85% right in sign). RPBE met it. Trends between faces are barely tested. No measured case had a halogen, a precursor or a large ligand, or was on Mo or a silicide.", "A random 162 steps were searched again on PET-MAD alone, about three times as hard and from another seed. In rev-vdW-DF2 its top was over 0.1 eV lower (about 14% of a typical barrier) in 24, and that much higher in 11. Only 10 of the lower ones were converged saddles that lead to the products, and those were at most 0.5 eV lower.", "As a test of the program alone, VASP made r²SCAN+rVV10 single points on the same structures for 1099 steps of smaller fragments without spin. Its barriers differed from our DFT code's by a mean 0.004 eV (0.6% of their mean size), and by at most 0.03."], "outcome": "The top is a saddle that was converged on DFT's forces, with a negative curvature along its mode. DFT relaxations from its two sides gave the structures before and after it. Those could stop at 0.05 eV/Å, so either may be a shelf and no true minimum.", "top_above_the_reactants_eV": {"rev-vdW-DF2": 0.12, "r²SCAN+rVV10": 0.12, "optB88-vdW": 0.14, "RPBE": 0.24, "range": "0.12 eV, 77% of their mean size (0.02 eV without RPBE)"}, "reaction_energy_eV": {"rev-vdW-DF2": -1.41, "r²SCAN+rVV10": -1.59, "optB88-vdW": -1.43, "RPBE": -1.51, "range": "0.18 eV, 12% of their mean size (0.18 eV without RPBE)", "signs": "agree"}, "rates": {"about": "By transition-state theory, at kT/h over the highest in free energy of the top and the two sides, with no tunnelling, diffusion or count of equivalent paths. Where two fragments meet, a constant is per site, and is to be multiplied by both coverages. The adsorbate's atoms vibrate harmonically on a rigid slab, with imaginary modes and those under 50 cm⁻¹ raised to that, which understates the entropy of what is loosely bound.", "°C": [200, 300, 400], "forward": {"rev-vdW-DF2_zero_point_change_to_the_top_eV": -0.01, "rev-vdW-DF2_prefactor_over_the_top_at_300_°C_per_s": "2.3e+12", "log10_rate_constant_per_s": {"rev-vdW-DF2": [11.1, 11.3, 11.5], "r²SCAN+rVV10": [11.1, 11.4, 11.5], "optB88-vdW": [10.9, 11.2, 11.4], "RPBE": [9.8, 10.3, 10.6], "range": [1.3, 1.1, 0.9], "range_without_RPBE": [0.2, 0.2, 0.1]}}, "backward": {"rev-vdW-DF2_zero_point_change_to_the_top_eV": -0.03, "rev-vdW-DF2_prefactor_over_the_top_at_300_°C_per_s": "3.2e+12", "log10_rate_constant_per_s": {"rev-vdW-DF2": [-3.5, -0.7, 1.2], "r²SCAN+rVV10": [-5.5, -2.3, -0.1], "optB88-vdW": [-4.0, -1.1, 0.9], "RPBE": [-5.9, -2.7, -0.4], "range": [2.4, 2.0, 1.6], "range_without_RPBE": [2.0, 1.6, 1.3]}}}, "in_rev-vdW-DF2": {"apart": {"SiH2Br*": "Si to 3 Mo; H to 1 Mo (×2); Br to 1 Mo", "Br*": "Br to 2 Mo", "SiH2*": "Si to 6 Mo; H to 1 Mo"}, "along_the_path": {"before": {"eV_against_the_top_on_the_structures_mesh": -0.03, "parting_Si1–Br4_Å": 2.38, "bonded": "Si to 4 Mo; H to 1 Mo (×2); Br to 1 Mo"}, "top": {"eV_against_the_top_on_the_structures_mesh": 0.0, "parting_Si1–Br4_Å": 2.51, "bonded": "Si to 3 Mo; H to 1 Mo (×2); Br to 2 Mo"}, "after": {"eV_against_the_top_on_the_structures_mesh": -0.92, "parting_Si1–Br4_Å": 4.16, "bonded": "Si to 6 Mo; H to 1 Mo (×2); Br to 3 Mo"}}, "at_the_top": {"bonds_to_the_slab_Å": {"Si1–Mo(s)": [2.44, 2.52, 2.56], "H2–Mo(s)": [2.1], "H3–Mo(s)": [2.0], "Br4–Mo(s)": [2.89, 3.08]}, "own_bonds_Å": {"Si1–H2": 1.59, "Si1–H3": 1.62, "Si1–Br4": 2.51}, "bader_charge_e": -0.67, "bader_charges_e": {"Si1": 1.07, "H2": -0.61, "H3": -0.57, "Br4": -0.57}, "work_function_eV": {"clean": 4.45, "with_it": 4.4}, "d_band_centre_of_the_bonded_atoms_when_clean_eV": -0.19, "largest_move_of_a_slab_atom_Å": 0.15, "wavenumbers_cm-1": "32i 44 75 166 238 320 396 414 621 995 1452 1613", "structure_Å": "Si1 0.00 0.00 0.75; H2 -1.25 -0.33 1.67; H3 0.44 1.49 1.22; Br4 1.87 -1.41 1.66; Mo(s) 0.03 -0.65 -1.59; Mo(s) 0.99 1.83 -0.67; Mo(s) -2.00 -1.44 0.05; Mo(s) 2.98 -0.09 -0.66; Mo(s) 0.05 -3.29 0.03"}}, "run_times": ["a search for a fragment's poses with the learned potential PET-MAD (70 atoms): 162 s on 16 vCPUs (AMD EPYC).", "a search for a step's saddles with the learned potential PET-MAD (70 atoms): 478 s on 16 vCPUs (Intel Xeon).", "rev-vdW-DF2 search for a saddle and its ends in our DFT code, with the learned potential PET-MAD choosing the steps, 2 runs (70 atoms): 1,141 to 1,378 s each on 16 vCPUs (Intel Xeon).", "rev-vdW-DF2 relaxation of a slab in our DFT code (66 atoms): 29 s on 16 vCPUs (AMD EPYC).", "rev-vdW-DF2 single point on a slab in our DFT code, with a search for lower electronic states, 3 runs (66 to 70 atoms): 15 to 378 s each on 16 vCPUs (AMD EPYC).", "r²SCAN+rVV10 single point on a slab in our DFT code, with a search for lower electronic states, 2 runs (66 to 70 atoms): 109 to 648 s each on 16 vCPUs (AMD EPYC, Intel Xeon).", "optB88-vdW single point on a slab in our DFT code, with a search for lower electronic states, 2 runs (66 to 70 atoms): 31 to 61 s each on 16 vCPUs (AMD EPYC, Intel Xeon).", "RPBE single point on a slab in our DFT code, with a search for lower electronic states, 2 runs (66 to 70 atoms): 29 to 36 s each on 16 vCPUs (AMD EPYC).", "searches for saddles and their ends with a learned potential, and not DFT (70 atoms): 28 s on one shared H100.", "rev-vdW-DF2 force constants of an adsorbate by finite differences in our DFT code (70 atoms): 270 s on 16 vCPUs (AMD EPYC)."]}